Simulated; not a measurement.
{"formula": "MgS", "space_group": "Fm-3m", "property": "the optical frequencies, with the atoms that move in each", "method": {"name": "lattice dynamics at Γ, starting from the crystal as relaxed in r²SCAN+D3", "program": "our DFT code", "run_in": "r²SCAN+D3", "as_run": ["Our DFT code calculated the vibrations at Γ by perturbation theory in r²SCAN+D3, for the relaxed crystal."], "in_general": "The harmonic frequencies at the zone centre of the primitive cell are calculated in the ground state's own method and magnetic order, for a metal or an insulator. They leave out the longitudinal shift, anharmonicity and the rest of the zone, so they can't show that a crystal is stable. Against 15 or more crystals' measurements, r²SCAN's and HSE06's highest frequency was typically 2 or 3% off, more if soft. Our DFT code gives the force constants, or VASP the forces on displaced atoms, from which our own scripts take them. The scripts impose the crystal's symmetry and the acoustic sum rule, and find the modes."}, "notes": ["Our DFT code calculated the vibrations at Γ by perturbation theory in r²SCAN+D3, for the relaxed crystal."], "values": {"lowest_optical_vibration_at_Γ_in_cm⁻¹": 250, "highest_vibration_at_Γ_without_the_longitudinal_shift_in_cm⁻¹": 250}, "structure": {"cell": {"a": 5.17}, "sites": [["Mg", "4a", 0, 0, 0], ["S", "4b", 0.5, 0.5, 0.5]], "relaxed_in": "r²SCAN+D3", "starting_structure": "a measured one from the Crystallography Open Database"}, "notes_on_the_results": {"notes": ["Optical vibrations at Γ in cm⁻¹: 250 (×3). Its kinetic energy is 57% Mg and 43% S. In a polar crystal these are the transverse frequencies.", "Each element's frequency in cm⁻¹, if one of its atoms moved in every primitive cell, all in step, with the other atoms held, as a root mean square over sites and directions: Mg 189 and S 164. That leaves out the forces between an atom and its own copies, the nearest 3.7 Å away, so an atom that moved alone could be far faster. The root mean square of all the frequencies at Γ, with the three acoustic ones as zero, is 177 cm⁻¹."]}, "run_times": {"this_calculation": ["Our DFT code, r²SCAN+D3 DFPT Γ-point phonons with their ground state (2 atoms, 7×7×7 k-mesh): 6 s on 4 vCPUs (AMD EPYC)."]}}